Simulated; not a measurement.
{"formula": "Ag4Au5Ga", "space_group": "P-1", "property": "orbital make-up of the electronic states", "method": {"name": "r²SCAN, with Löwdin's projections of the states", "program": "our DFT code", "known_error": "In our tests on 61 crystals, our DFT code and VASP agreed within 0.05 eV on a centre and 1 point on a share nine times in ten, but another choice of orbitals often changes a share by 10 to 60% of itself, and typically moves a centre by 0.1 eV, or by 0.3 for an early metal's d and 0.7 for a metal's p."}, "notes": ["Our DFT code projects the states on free atoms' orbitals, made orthogonal by Löwdin's method, and our own script averages over energy, so counts and shares are approximate.", "A shell's centre is the mean energy of the middle 80% of its filled states, over all its element's atoms, and its marks are the means around their 10% and 90% points. Its count includes its share of the bonds, so a formally empty shell has one too.", "Energies are from the Fermi level, and states are counted down to −12 eV, or −17 for Ga 4s and Ga 4p. A shell may have gaps between its marks, so its centre is a mean and needn't be a level. Weight in a distant band can pull a mark far out, and the centre too.", "Densities of states are of both spins, and are converged to about 5%, except beside narrow peaks and in dips. Those at the Fermi level are averaged over about 0.1 eV, so beside a steep edge they take in its tail.", "These states are calculated without spin–orbit coupling, which would split Au 5d."], "caution": "Some of these results are doubtful; see the notes after them.", "structure": {"cell": {"a": 4.999, "b": 5.755, "c": 6.523, "alpha": 76.69, "beta": 75.06, "gamma": 75.09}, "sites": [["Ag", "2i", 0.2049, 0.2951, 0.6013], ["Ag", "2i", 0.3958, 0.0972, 0.2021], ["Au", "1a", 0, 0, 0], ["Au", "2i", 0.1972, 0.7911, 0.6079], ["Au", "2i", 0.3914, 0.5984, 0.1982], ["Ga", "1c", 0, 0.5, 0]], "relaxed_in": "r²SCAN", "starting_structure": "a calculated one from the Alexandria database"}, "values": {"filled_shells": {"Ag 4d": {"electrons_per_atom": 9.9, "centre_eV": -4.74, "lower_mark_eV": -6.3, "upper_mark_eV": -3.1}, "Au 5d": {"electrons_per_atom": 9.7, "centre_eV": -4.51, "lower_mark_eV": -6.3, "upper_mark_eV": -2.8}, "Ga 4s": {"electrons_per_atom": 1.5, "centre_eV": -6.41, "lower_mark_eV": -9.2, "upper_mark_eV": -1.1}, "Ga 4p": {"electrons_per_atom": 2.5, "centre_eV": -4.01, "lower_mark_eV": -7.2, "upper_mark_eV": -0.5}}, "states_at_the_fermi_level_per_eV_per_atom": 0.27, "mean_states_per_eV_per_atom_in_ranges_from_the_fermi_level": {"−1.5 to 0 eV": 0.26, "−0.3 to 0 eV": 0.27, "0 to 0.3 eV": 0.27, "0 to 1.5 eV": 0.26}, "shares_at_the_fermi_level_percent": {"Ga 4p": 18, "Au 5d": 16, "Ag 4d": 7, "Ga 4s": 4, "the rest": 55}, "states_at_the_fermi_level_per_eV_per_atom_of_its_element": {"Ag 4d": 0.045, "Au 5d": 0.086, "Ga 4s": 0.12, "Ga 4p": 0.48}}, "ground_state": {"method": "r²SCAN", "program": "our DFT code", "energy_above_hull_meV_per_atom": 31, "magnetic_order": "none"}, "notes_on_the_results": {"notes": ["Within 1.5 eV of the Fermi level the density of states, per eV and atom and averaged over about 0.1 eV, is highest (0.29) at −0.60 eV. Within 1.5 eV of the Fermi level it is lowest (0.24) at −1.00 eV.", "The rest of the states lies in shells that aren't named, such as most elements' outer s, or in no orbital, as between the atoms. At the Fermi level it is so large that the named shells are a poor description. Most metals' empty p shells aren't projected on, so their neighbours' counts and shares take in part of that weight."]}, "run_times": {"this_property": ["Our DFT code, r²SCAN single point with density of states (10 atoms, 336 k-points, 1,848-point k-mesh for the density of states): 88 s on 16 vCPUs (AMD EPYC)."]}}